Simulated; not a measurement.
{"formula": "GdVB4", "space_group": "Pbam", "property": "magnetic moments under pressure", "method": {"name": "r²SCAN, from cells of slightly less and more volume with the shape and atoms relaxed, at 0 K", "program": "dft", "known_error": "In our tests of r²SCAN on three strongly magnetic metals, the net moment's fall with pressure was within 12% of the measured one in two of them, but three times too small in YFe₂, and in 29 crystals whose d ln m/d ln V was 1 or more, another meta-GGA found no magnetic order in half, and typically differed by a factor of two in the rest."}, "notes": ["The remaining notes are on the crystal's structure and ground state.", "r²SCAN can choose the wrong magnetic order in a metal."], "caution": "The crystal's structure or ground state is in some doubt; see the notes after the results.", "structure": {"cell": {"a": 6.027, "b": 11.67, "c": 3.466}, "sites": [["Gd", "4g", 0.1235, 0.1515, 0], ["V", "4g", 0.1259, 0.4177, 0], ["B", "4h", 0.0236, 0.6911, 0.5], ["B", "4h", 0.114, 0.5469, 0.5], ["B", "4h", 0.1374, 0.9673, 0.5], ["B", "4h", 0.2162, 0.8149, 0.5]], "relaxed_in": "r²SCAN", "starting_structure": "a calculated one from the Materials Project"}, "values": {"log_moment_slope_with_log_volume": 0.13, "hydrostatic_bulk_modulus_GPa": 206}, "ground_state": {"method": "r²SCAN", "program": "dft", "energy_above_hull_meV_per_atom": 7, "magnetic_order": "ferromagnetic", "kind_of_order_is_decided_in_this_method": false}, "notes_on_the_results": {"notes": ["With 2% less and more volume (steps of 0.02 in ln V), and the shape and atoms relaxed, in the same magnetic order, the pressure changes by +4.30 and −3.96 GPa, which is a bulk modulus of 206 GPa. Each 1% of volume changes a by 0.29%, b by 0.29% and c by 0.42%.", "The integral of the spin density's size, which is 1.23 μB per atom, changes by −0.22% when squeezed and by +0.28% when stretched, so d ln m/d ln V is 0.13. The net moment changes by +0.010 and −0.015 μB per formula unit.", "The remaining notes are on the crystal's structure and ground state.", "The magnetic order is undecided, since the lowest states are too close to rank with confidence."]}, "run_times": {"this_property": ["r²SCAN relaxation in a fixed cell, 6 runs (24 atoms, 360 k-points, spin-polarised): from 35 s (2 steps) to 84 s (4 steps) on 16 vCPUs (AMD EPYC), summing to 6.3 min."]}}